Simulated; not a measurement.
{"formula": "Cs2UW3O12", "space_group": "P2/m", "property": "relaxed structure and formation energy", "method": {"name": "r²SCAN+U (U = 1 eV on uranium and 3 eV on W)", "program": "dft", "known_error": "On oxides and halides of Ce and uranium in our tests, it missed measured formation enthalpies by 0.04 eV per atom on average."}, "notes": ["A learned potential took the relaxation's first steps, and DFT finished it. No distortion of lower symmetry was looked for, except any that an order of spins or orbitals brings, so the crystal may be unstable against one.", "The values with spin–orbit coupling rest on a further run, with no atom moved and the spins started along c. All the others leave it out.", "The hull is built from a list of measured and predicted phases of these elements, in the same method. Most of those were relaxed by a learned potential and then loosely by DFT, which in a few left the potential's cell as it was.", "The energies of the metals with a U, and of O₂, F₂ and Cl₂, each have a shift that is fitted to measured formation enthalpies.", "The states at the Fermi level are averaged over about 0.1 eV.", "A label such as Cs1 counts that element's sites, in the structure's order.", "The formation energy is relative to bcc Cs, uranium's fitted energy, W's fitted energy and O₂'s fitted energy.", "Our list of phases has no other structure of this formula, so none was compared.", "The moments on uranium are the spins alone, without the orbital moment, which opposes the spin and is usually as large or larger. The real moments on uranium, and their order, may be quite different, or they may vanish.", "Uranium has no stable isotope, so this crystal is radioactive.", "The formation energy isn't corrected for spin–orbit coupling.", "The magnetic orders were compared without spin–orbit coupling, which is strong on W, and can change which is lowest.", "r²SCAN+U can choose the wrong magnetic order, or give one to a crystal that really has none."], "caution": "Some of these results are doubtful; see the notes after them.", "values": {"formation_energy_eV_per_atom": -2.528, "energy_above_hull_meV_per_atom": 19, "band_gap_eV": 0.0, "states_at_fermi_level_per_eV_per_atom": 0.07, "unenhanced_sommerfeld_coefficient_mJ_per_K2_per_mol_of_atoms": 0.17, "density_g_per_cm3": 7.01, "volume_Å3_per_atom": 16.41, "magnetic_order": "ferrimagnetic", "kind_of_order_is_decided_in_this_method": true, "net_moment_μB_per_formula_unit": 1.0, "band_gap_with_spin_orbit_eV": 0.0, "states_at_fermi_level_with_spin_orbit_per_eV_per_atom": 0.09, "dimensions_of_bonding": 3, "is_polar": false, "nearest_neighbours_Å": {"W–O": 1.85, "U–O": 2.14, "Cs–O": 3.27}, "neighbours": {"Cs1": "15 O at 3.27 to 3.72 Å [3 more O at 4.13 to 4.18 Å]", "Cs2": "15 O at 3.27 to 3.76 Å [3 more O at 4.03 to 4.05 Å]", "U1 and U2": "6 O at 2.14 to 2.18 Å [UO₆ octahedron]", "W1": "6 O (2 at 1.90 and 4 at 1.99 Å) [WO₆ octahedron]", "W2 and W3": "6 O at 1.85 to 1.96 Å [WO₆ octahedron]", "O1, O4, O6 and O7": "2 W at 1.85 to 1.99 Å (142 to 150° apart) and 2 Cs at 3.27 to 3.74 Å", "O2 and O8": "1 W at 1.90 to 1.92 Å, 1 U at 2.14 to 2.18 Å and 3 Cs at 3.35 to 3.76 Å", "O3 and O5": "1 W at 1.91 to 1.92 Å, 1 U at 2.16 to 2.17 Å and 3 Cs (1 at 3.27 and 2 at 3.71 to 3.76 Å)"}, "shortest_distances_of_other_pairs_Å": {"W–W": 3.65, "U–W": 3.78}, "lowest_mixture_of_other_formulas": [{"formula": "Cs6W11O36", "space_group": "R-3c", "share_of_atoms": 0.736, "formation_energy_eV_per_atom": -2.316}, {"formula": "UO2", "space_group": "Cmce", "share_of_atoms": 0.167, "formation_energy_eV_per_atom": -3.696, "structure_is_from": "our own calculations"}, {"formula": "Cs2WO4", "space_group": "Pnma", "share_of_atoms": 0.097, "formation_energy_eV_per_atom": -2.317, "structure_is_from": "the Materials Project"}], "energy_above_that_mixture_meV_per_atom": 19}, "structure": {"cell": {"a": 7.586, "b": 7.351, "c": 10.604, "beta": 92.15}, "sites": [["Cs", "2m", 0.2342, 0, 0.3849], ["Cs", "2n", 0.2597, 0.5, 0.1226], ["U", "1a", 0, 0, 0], ["U", "1h", 0.5, 0.5, 0.5], ["W", "1d", 0.5, 0, 0], ["W", "1f", 0, 0.5, 0.5], ["W", "4o", 0.25, 0.2484, 0.751], ["O", "2m", 0.2292, 0, 0.6928], ["O", "2m", 0.2733, 0, 0.0701], ["O", "2n", 0.2294, 0.5, 0.4296], ["O", "2n", 0.256, 0.5, 0.7984], ["O", "4o", 0.0624, 0.2066, 0.8629], ["O", "4o", 0.0761, 0.3167, 0.6174], ["O", "4o", 0.418, 0.1878, 0.8753], ["O", "4o", 0.4307, 0.294, 0.6323]], "relaxed_in": "r²SCAN+U (U = 1 eV on uranium and 3 eV on W)", "before_relaxation": {"source": "a calculated one from the Alexandria database", "space_group": "R-3m", "cell": {"a": 7.458, "c": 19.035}, "sites": [["Cs", "6c", 0, 0, 0.3782], ["U", "3a", 0, 0, 0], ["W", "9d", 0.5, 0, 0.5], ["O", "18h", 0.1247, 0.8753, 0.1812], ["O", "18h", 0.1327, 0.8673, 0.9361]]}}, "notes_on_the_results": {"notes": ["The crystal's relaxation began in space group R-3m with 18 atoms in the primitive cell, and didn't keep that symmetry.", "Through its 6 O, each U shares corners with 6 W. Through its 6 O, each W shares corners with 2 U and 4 W (W–O–W 142 to 150°). That count leaves out Cs.", "Against the structure on which the magnetic orders were first compared, the lowest one's relaxation shifts atoms by up to 0.08 Å.", "Occupations of the f and d shells' natural orbitals, out of 1 for each spin, with U = 1 eV on uranium and 3 eV on W: U1, majority 1.00, 0.37, 0.31, 0.17, 0.07 × 3 and minority 0.14 × 2, 0.13, 0.06 × 3, 0.00; U2, majority 1.00, 0.22 × 2, 0.19, 0.08, 0.07 × 2 and minority 0.21, 0.18, 0.14, 0.09, 0.08, 0.07, 0.00; W2, majority 0.40, 0.39, 0.35, 0.34, 0.33 and minority 0.39 × 2, 0.33 × 2, 0.31; W1, majority 0.92, 0.44, 0.38, 0.33, 0.30 and minority 0.36, 0.33, 0.26, 0.24, 0.18. Other sites are left out. These 5f orbitals are found without spin–orbit coupling, which would mix them, so the real states are combinations of them.", "The electrons with a U may settle in several states, and this is the lowest that a search found in this cell. The orbitals with a U have less symmetry than the starting structure, and the atoms were free to follow. An order of f orbitals can distort a crystal far more here than it really does.", "Its Fermi level lies about 0.4 eV above a gap of about 0.5 eV, with 1 electron between them for every 36 atoms.", "The crystal comes out as a metal with its U, which suits insulators: a U favours moments, and an order of charges or orbitals that would open a gap can be missed."]}, "run_times": {"relaxation_and_ground_state": ["The learned potential PET-OMat, first guess at the structure, which DFT may not use (18 atoms): 12 s on 4 vCPUs (AMD EPYC).", "r²SCAN+U single point, 7 runs: from 27 s (18 atoms, 98 k-points, light settings) to 2.2 min (36 atoms, 8 k-points, spin-polarised, light settings) on 4 vCPUs (Intel Xeon), summing to 7.5 min.", "r²SCAN+U single point, 12 runs (spin-polarised): from 18 s (18 atoms, 128 k-points, light settings) to 11 min (36 atoms, 216 k-points) on 16 vCPUs, summing to 25 min.", "r²SCAN+U search for the lowest filling of the orbitals, 2 runs (spin-polarised, light settings): 41 s (36 atoms, 4 k-points) and 5.7 min (18 atoms, 2×2×2 k-mesh) on 4 vCPUs.", "r²SCAN+U relaxation, 3 runs (spin-polarised): from 77 s (18 atoms, 5×5×5 k-mesh, 6 steps) to 69 min (36 atoms, 72 k-points, 26 steps) on 16 vCPUs (Intel Xeon), summing to 93 min.", "r²SCAN+U single point with band energies, 2 runs (36 atoms, 216 k-points, spin-polarised): 3.4 min (bands at 46 k-points) and 5.3 min (bands at 144 k-points) on 16 vCPUs (AMD EPYC).", "r²SCAN+U single point with density of states (36 atoms, 32 k-points, 256-point k-mesh for the density of states, spin-polarised): 1.8 min on 16 vCPUs (AMD EPYC).", "r²SCAN+U+SOC single point with density of states (36 atoms, 32 k-points, 256-point k-mesh for the density of states): 19 min on 32 vCPUs (Intel Xeon).", "Together these used 45 vCPU-hours."]}}